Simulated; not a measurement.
{"formula": "Eu3In2P4", "space_group": "Pnnm", "property": "the band gap in the modified Becke–Johnson potential, a semilocal stand-in for a hybrid", "method": {"name": "the mBJ potential, starting from the crystal as relaxed in r²SCAN+rVV10", "program": "VASP 6.6.1", "run_in": "mBJ", "in_general": "Tran and Blaha's potential (2009) is made for gaps. It is self-consistent on the ground state's structure and magnetic order, without spin–orbit coupling. In our tests against measured gaps, it erred by 0.2 eV without bias for 29 common s–p semiconductors, where r²SCAN was 0.55 too low. mBJ averaged 0.7 too low for wide-gap insulators, 0.4 for empty d shells and 1.3 for copper(I). Open d shells can be far off. VASP gives the potential and its levels, and our own scripts find the band edges.", "caveats": ["In an insulator, potentials of this kind put the f levels of Eu too near the Fermi level. So a real gap that involves them usually comes out too small, and is often missing where the shell holds electrons. With a partly filled shell mBJ's gap can also depend on the program. In our four tests, VASP and an all-electron code differed by 0.2 eV with Gd, and by 0.6 to 1.2 with Eu or Np, in both directions.", "The authors of mBJ fitted its two parameters to the measured band gaps of 23 solids, and this crystal may have been among them."]}, "notes": ["In an insulator, potentials of this kind put the f levels of Eu too near the Fermi level. So a real gap that involves them usually comes out too small, and is often missing where the shell holds electrons. With a partly filled shell mBJ's gap can also depend on the program. In our four tests, VASP and an all-electron code differed by 0.2 eV with Gd, and by 0.6 to 1.2 with Eu or Np, in both directions."], "values": {"band_gap_in_mBJ_in_eV": 0, "excess_of_the_least_direct_gap_over_the_band_gap_in_mBJ_in_eV": null}, "structure": {"cell": {"a": 6.549, "b": 15.943, "c": 4.272}, "sites": [["Eu", "2a", 0, 0, 0], ["Eu", "4g", 0.2903, 0.1974, 0], ["In", "4g", 0.1425, 0.4114, 0], ["P", "4g", 0.2301, 0.8298, 0], ["P", "4g", 0.2472, 0.5692, 0]], "relaxed_in": "r²SCAN+rVV10", "starting_structure": "a measured one from the Crystallography Open Database"}, "notes_on_the_results": {"notes": ["Band gap in mBJ, by VASP, on the structure and in the magnetic order that r²SCAN+rVV10 gave: none, as the valence and conduction bands overlap, by at least 0.41 eV. It keeps the ground state's symmetry and order of moments, so a gapped state with the orbitals or the charges ordered otherwise would be missed.", "The potential's strength c, which follows from the cell's mean of |∇ρ|/ρ, is 1.20. Becke and Johnson's own potential has c = 1.", "Band gap in r²SCAN+rVV10 itself, by our DFT code in the ground state: none, as the valence and conduction bands overlap, by at least 0.13 eV.", "Moments within atomic spheres in mBJ: Eu 6.68 μB (r²SCAN+rVV10 has 6.78)."]}, "run_times": {"this_calculation": ["VASP, mBJ ground state and band-edge search, including its r²SCAN start (18 atoms, 48 k-points, spin-polarised): 4.1 h on 16 vCPUs (AMD EPYC)."]}}